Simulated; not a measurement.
{"step": "cyclo[C(CH2CH3)(SiI2)CHCHCHCH]* → (EtCp)* + SiI2*", "abbreviations": {"EtCp": "ethylcyclopentadienyl, C7H9"}, "face": "CoSi₂(110)", "about": "Part of a network of reactions for the thermal atomic layer deposition of CoSi2 on itself. The slab was cut from the crystal at rev-vdW-DF2's lattice (a = 5.349 Å), and is 7.6 Å thick, with its lowest 60% of atoms held and Co and Si outermost. In rev-vdW-DF2 its surface energy is 16% above that of the lowest face that was tried, (111), at chemical potentials midway between those of the film's equilibria with its two neighbouring solids. In rev-vdW-DF2's tests of this slab with Cl, CO and an adatom, a finer k-mesh than the energies' moved an energy of adsorption by up to 0.03 eV (1.8%), a wider cell (where the site was the same) by 0.02 eV (1.3%), and more held layers by 0.03 eV (1.8%), where the percentages are of those energies' mean size.", "method": "Plane-wave PAW DFT in our DFT code. rev-vdW-DF2 made the structures and vibrations, from starts that learned potentials proposed, and r²SCAN+rVV10, optB88-vdW and RPBE are single points on those structures. optB88-vdW is close kin to rev-vdW-DF2, so their agreement shows little, and RPBE has no dispersion, so it binds large fragments too weakly. A star marks what is adsorbed. Each fragment is alone in its cell on a clean face, where a film that grows is crowded and rough. Energies are electronic, with no zero-point energy unless they say so. The slab is Co40Si80, with its lowest 72 atoms held, in a cell of 1.62 nm² by 27.5 Å, with a dipole correction. Its k-mesh is 2×2 shifted for structures and 2×2 shifted for energies, which are extrapolated from a Gaussian smearing of 0.2 eV. Each energy had a search for lower electronic states. rev-vdW-DF2's also tested for a magnet, and the other methods have spin only where it found one. Wavenumbers are with the slab held still, so by the reduced mass the stretch of a bond to one of its atoms is too low, by up to about half where that atom is much the lighter. Reactants and products are each at their lowest found, and apart, from runs that aren't among those timed here. Atoms count as bonded within 1.22 times the sum of their covalent radii plus 0.1 Å, and hollows of different stacking aren't told apart.", "search": "The learned potential PET-MAD began 18 scans and 40 guesses with the bonds half made, and refined the lowest, which it also tried at 24 other places. Another learned potential climbed from 32 copies of the lowest tops. DFT tried 4 of the lowest paths, and a lower one may exist. Moves between sites and conformers are taken to be faster than the step. One calculator jumped between all these structures, which is the likely cause of any warning on its trajectory's energy.", "known_errors": ["Against 15 barriers of small molecules on Ru, Rh, Ir and NiAl, derived from measurements (three are those of functionals that match molecular beams, one of them RPBE), the mean absolute error was 0.41 eV (46% of the mean size) in rev-vdW-DF2, 0.50 (55%) in r²SCAN+rVV10, 0.35 (39%) in optB88-vdW and 0.16 (18%) in RPBE. On average rev-vdW-DF2 put the 7 from the gas 0.56 eV (77%) too low, the 5 splittings on the surface 0.29 eV (31%) too low and the 3 recombinations 0.28 eV (22%) too high. In rev-vdW-DF2, 29 differences between them of over 0.2 eV (0.87 on average) were 58% off, and 86% had the right sign. So rev-vdW-DF2 missed our pass mark (0.2 eV and 25%, with differences under 50% off and 85% right in sign). RPBE met it. Trends between faces are barely tested. No measured case had a halogen, a precursor or a large ligand, or was on Mo or a silicide.", "A random 162 steps were searched again on PET-MAD alone, about three times as hard and from another seed. In rev-vdW-DF2 its top was over 0.1 eV lower (about 14% of a typical barrier) in 24, and that much higher in 11. Only 10 of the lower ones were converged saddles that lead to the products, and those were at most 0.5 eV lower.", "As a test of the program alone, VASP made r²SCAN+rVV10 single points on the same structures for 1099 steps of smaller fragments without spin. Its barriers differed from our DFT code's by a mean 0.004 eV (0.6% of their mean size), and by at most 0.03."], "outcome": "The top is a saddle that was converged on DFT's forces, with a negative curvature along its mode. DFT relaxations from its two sides gave the structures before and after it. Those could stop at 0.05 eV/Å, so either may be a shelf and no true minimum.", "top_above_the_reactants_eV": {"rev-vdW-DF2": 0.78, "r²SCAN+rVV10": 1.08, "optB88-vdW": 0.61, "RPBE": 0.36, "range": "0.72 eV, 102% of their mean size (0.47 eV without RPBE)"}, "reaction_energy_eV": {"rev-vdW-DF2": -0.06, "r²SCAN+rVV10": 0.09, "optB88-vdW": -0.05, "RPBE": -0.34, "range": "0.43 eV, 319% of their mean size (0.15 eV without RPBE)", "signs": "differ"}, "rates": {"about": "By transition-state theory, at kT/h over the highest in free energy of the top and the two sides, with no tunnelling, diffusion or count of equivalent paths. Where two fragments meet, a constant is per site, and is to be multiplied by both coverages. The adsorbate's atoms vibrate harmonically on a rigid slab, with imaginary modes and those under 50 cm⁻¹ raised to that, which understates the entropy of what is loosely bound.", "°C": [200, 300, 400], "forward": {"rev-vdW-DF2_zero_point_change_to_the_top_eV": -0.05, "rev-vdW-DF2_prefactor_over_the_top_at_300_°C_per_s": "2.6e+14", "log10_rate_constant_per_s": {"rev-vdW-DF2": [6.5, 8.0, 9.0], "r²SCAN+rVV10": [3.3, 5.3, 6.8], "optB88-vdW": [8.3, 9.5, 10.3], "RPBE": [11.0, 11.7, 12.2], "range": [7.7, 6.4, 5.4], "range_without_RPBE": [5.0, 4.2, 3.5]}}, "backward": {"rev-vdW-DF2_zero_point_change_to_the_top_eV": 0.02, "rev-vdW-DF2_prefactor_over_the_top_at_300_°C_per_s": "6.5e+12", "log10_rate_constant_per_s": {"rev-vdW-DF2": [3.7, 5.3, 6.5], "r²SCAN+rVV10": [2.0, 3.9, 5.3], "optB88-vdW": [5.6, 6.9, 7.8], "RPBE": [5.2, 6.5, 7.4], "range": [3.6, 3.0, 2.5], "range_without_RPBE": [3.6, 3.0, 2.5]}}}, "in_rev-vdW-DF2": {"apart": {"cyclo[C(CH2CH3)(SiI2)CHCHCHCH]*": "Si to 1 Co; I to 1 Si; C to 1 Si (×2); C to 1 Co (×2)", "(EtCp)*": "C to 1 Co and 1 Si (×2); C to 1 Co", "SiI2*": "I to 1 Co (×2); Si to 1 Co and 2 Si"}, "along_the_path": {"before": {"eV_against_the_top_on_the_structures_mesh": -0.33, "parting_C8–Si9_Å": 1.97, "bonded": "Si to 1 Co and 1 Si; I to 1 Si; I to 1 Co"}, "top": {"eV_against_the_top_on_the_structures_mesh": 0.0, "parting_C8–Si9_Å": 2.58, "bonded": "Si to 1 Co and 1 Si; I to 1 Co; C to 1 Si"}, "after": {"eV_against_the_top_on_the_structures_mesh": -0.15, "parting_C8–Si9_Å": 3.37, "bonded": "Si to 1 Co and 1 Si; I to 1 Co; C to 1 Si; C to 1 Co"}}, "at_the_top": {"bonds_to_the_slab_Å": {"Si9–Co(s)": [2.17], "Si9–Si(s)": [2.74], "I11–Co(s)": [2.65], "C14–Si(s)": [2.11]}, "own_bonds_Å": {"C1–C5": 1.54, "C5–C8": 1.51, "Si9–I10": 2.53, "Si9–I11": 2.76, "C8–C12": 1.4, "C12–C14": 1.44, "C14–C16": 1.48, "C8–C18": 1.47, "C16–C18": 1.37}, "bader_charge_e": -0.26, "bader_charges_e": {"C1": 0.04, "C5": 0.06, "C8": -0.12, "Si9": 0.83, "I10": -0.41, "I11": -0.28, "C12": -0.04, "C14": -0.41, "C16": -0.07, "C18": -0.06}, "work_function_eV": {"clean": 5.1, "with_it": 4.6}, "d_band_centre_of_the_bonded_atoms_when_clean_eV": -1.15, "largest_move_of_a_slab_atom_Å": 0.24, "wavenumbers_cm-1": "99i 17 27 40 50 60 70 82 95 102 109 122 141 176 215 221 233 338 377 390 589 596 605 704 776 782 800 855 878 890 948 982 994 1031 1047 1058 1192 1202 1247 1282 1305 1341 1360 1422 1435 1444 1456 1493 2936 2947 2948 2977 3018 3019 3049 3104 3132", "structure_Å": "C1 0.00 0.00 6.05; H2 1.03 -0.31 5.84; H3 -0.37 -0.58 6.91; H4 0.02 1.06 6.35; C5 -0.90 -0.22 4.83; H6 -1.93 0.07 5.08; H7 -0.91 -1.28 4.56; C8 -0.40 0.59 3.65; Si9 -2.44 0.38 2.09; I10 -4.03 1.78 3.49; I11 -3.48 -2.10 2.70; C12 0.57 0.16 2.74; H13 0.87 -0.88 2.58; C14 1.09 1.30 2.02; H15 2.16 1.34 1.77; C16 0.46 2.48 2.64; H17 0.72 3.52 2.41; C18 -0.44 2.05 3.57; H19 -1.08 2.69 4.19; Co(s) -1.82 0.55 0.02; Si(s) -4.01 -0.22 -0.08; Co(s) -3.90 -2.55 0.12; Si(s) 0.36 1.34 0.03"}}, "notes": ["Whatever has over nine atoms other than H is in a wider cell than the rest. Each energy is taken against its own cell's clean slab."], "run_times": ["a search for a fragment's poses with the learned potential PET-MAD (139 atoms): 1,885 s on 16 vCPUs (Intel Xeon).", "a search for a step's saddles with the learned potential PET-MAD (139 atoms): 1,657 s on 16 vCPUs (AMD EPYC).", "rev-vdW-DF2 search for a saddle and its ends in our DFT code, with the learned potential PET-MAD choosing the steps, 2 runs (139 atoms): 889 to 3,275 s each on 16 vCPUs (AMD EPYC).", "rev-vdW-DF2 relaxation of a slab in our DFT code (120 atoms): 55 s on 16 vCPUs (AMD EPYC).", "rev-vdW-DF2 single point on a slab in our DFT code, with a search for lower electronic states, 3 runs (120 to 139 atoms): 70 to 1,670 s each on 16 vCPUs (AMD EPYC, Intel Xeon).", "r²SCAN+rVV10 single point on a slab in our DFT code, with a search for lower electronic states, 2 runs (120 to 139 atoms): 180 to 239 s each on 16 vCPUs (AMD EPYC).", "optB88-vdW single point on a slab in our DFT code, with a search for lower electronic states, 2 runs (120 to 139 atoms): 33 to 132 s each on 16 vCPUs (AMD EPYC, Intel Xeon).", "RPBE single point on a slab in our DFT code, with a search for lower electronic states, 2 runs (120 to 139 atoms): 49 to 53 s each on 16 vCPUs (AMD EPYC, Intel Xeon).", "searches for saddles and their ends with a learned potential, and not DFT (139 atoms): 33 s on one shared H100.", "rev-vdW-DF2 force constants of an adsorbate by finite differences in our DFT code, 4 runs (139 atoms): 678 to 1,790 s each on 16 vCPUs (AMD EPYC, Intel Xeon)."]}